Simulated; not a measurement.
{"formula": "Sr2Au3In", "space_group": "Fmmm", "property": "optical response and colour of a metal", "method": {"name": "r²SCAN", "program": "dft", "known_error": "In our tests on 21 metals, its reflectance near 633 nm missed the measured one by 4 percentage points in the median, but by 19 to 28 in copper, TiN and AuAl₂, and in an earlier test by 38 in VN."}, "notes": ["The spectrum is that of independent particles, without local fields or spin–orbit coupling. The free electrons' damping isn't calculated, but taken as 0.1 eV. The transitions between bands are smeared by 0.1 eV, and their lifetimes, which would smooth peaks and dips, are left out.", "A reflectance is a flat surface's at normal incidence, and the colour is that of its mirror reflection in daylight. They and ε are means over polarisations. The film is free-standing and has that mean ε, and the sunlight is AM1.5G. The sphere is far smaller than the wavelength, and a value for a range is a mean over photon energy.", "r²SCAN puts the filled d bands of Au too high, so any transitions from them begin too low, in a true metal by some tenths of an eV.", "The lowest plasmon is taken as the first energy at which ε₁ rises through zero with an ε₂ under 2, or under 5 if that zero is sharp. The strongest peak of energy loss can lie far higher. Over 8 eV ε₁ often grazes zero, so the plasmon can be many eV wide, and another zero could have counted. Its energy hasn't been tested against measurement."], "values": {"unscreened_plasma_energy_of_free_electrons_eV": 4.41, "least_unscreened_plasma_energy_over_polarisations_eV": 3.97, "polarisation_of_plasmon_and_onset": "along c", "lowest_plasmon_eV": 8.18, "interband_onset_eV": null, "reflectance_percent": {"450 nm": 55, "550 nm": 55, "633 nm": 55, "650 nm": 56}, "permittivity_at_633_nm": {"ε1": -9.6, "ε2": 12}, "interband_ε2": {"0.5 eV": 53, "0.75 eV": 28, "1 eV": 16, "1.25 eV": 12, "1.5 eV": 15, "2 eV": 11, "3 eV": 4.1, "5 eV": 5.7}, "plasmonic_quality_−ε1/ε2_at_633_nm": 0.82, "colour_CIELAB": {"L*": 79, "a*": -2, "b*": 0, "C*": 2}, "sunlight_absorbed_by_an_opaque_piece_percent": 36, "daylight_through_a_10_nm_film_percent": 43, "width_of_hyperbolic_range_eV": 0.0, "absorption_of_a_small_sphere_in_water_um2_per_um3": {"400 to 700 nm": 33, "700 to 1350 nm": 11}, "mean_interband_ε2_from_800_to_2500_nm": 21}, "structure": {"cell": {"a": 8.069, "b": 9.609, "c": 16.471}, "sites": [["Sr", "8f", 0.25, 0.25, 0.25], ["Sr", "8g", 0.24, 0, 0], ["Au", "8i", 0, 0, 0.1675], ["Au", "16m", 0, 0.247, 0.4157], ["In", "8i", 0, 0, 0.3336]], "relaxed_in": "r²SCAN", "starting_structure": "a calculated one from the Alexandria database"}, "ground_state": {"method": "r²SCAN", "program": "dft", "energy_above_hull_meV_per_atom": 56, "magnetic_order": "none"}, "notes_on_the_results": {"notes": ["The free electrons' plasma energy is 4.41 eV (4.0 along a, 4.4 along b and 4.8 along c). The plasmon is given for light polarised along c, where the crystal conducts best. That polarisation's ε₁ first rises through zero at 3.82 eV, but with an ε₂ of 3.2 that is too damped to count as a plasmon. With such a loss a zero counts only if its width is under a fifth of its energy, and this one's width is 1.05 eV. The lowest zero that is sharp, or has little loss, is the plasmon at 8.18 eV.", "Up to 8 eV, the mean ε₂ of the transitions between bands has local peaks of 16 at 1.7 eV and 5.7 at 4.5 eV. For light polarised along c, the ε₂ of the transitions between bands is already over 1 at 0.3 eV, the lowest energy that is looked at, so no onset is given. A clear window, in which it stays under 1 just above the plasmon, is looked for only where the plasmon lies under 5 eV.", "At 633 nm, by axis, ε is −0.07 + 2.7i along a, −15 + 16i along b and −14 + 16i along c. Depending on the polarisation, it reflects 24% along a, 72% along b and 70% along c, a contrast of 49 points by the unrounded values.", "Between 0.5 and 5 eV, a small sphere of it in water absorbs with its most prominent peak at 3.04 eV, where its cross-section for each volume is 86 μm² per μm³ and ε is −3.2 + 2.7i for the polarisation that absorbs most. The sphere's plasmon needs ε₁ near −3.5 and a small ε₂.", "From 1.97 eV to 3.81 eV, ε₁ is negative for one polarisation and positive for another, and that is the widest of several such stretches. But to count as hyperbolic it has to be larger in size than ε₂ in both, and no such range is 0.05 eV wide. Within that stretch it comes nearest at 2.37 eV, where ε is 3.0 + 4.1i along a, −11 + 6.9i along b and −11 + 7.4i along c."]}, "run_times": {"this_property": ["r²SCAN single point with independent-particle optics (12 atoms, 192 k-points, 48-point k-mesh for the optics, 200 bands, k·p interpolation between the k-points): 3.2 min on 4 vCPUs (Intel Xeon)."]}}